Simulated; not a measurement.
{"formula": "PtSe2", "space_group": "P-3m1", "property": "core-level shift in X-ray photoemission", "of": {"line": "Pt 4f", "reference": "platinum, in space group 225"}, "method": {"name": "r²SCAN without spin–orbit coupling, with a core electron lifted to the Fermi level on one atom in a supercell of 48 atoms, and the valence electrons relaxed (ΔSCF). Our own script subtracts the reference crystal's result", "program": "VASP 6.6.1", "known_error": "In our tests on 43 lines of metals it missed the measured shifts by 0.3 eV on average, and Pd's and Pt's in intermetallics were about 0.6 too high."}, "notes": ["A positive shift is a higher binding energy than the reference's. The initial-state part is from the level's depth in the ground state, and the screening part is positive where the hole is screened less well than in the reference. Satellites, vibrations and surfaces are left out.", "The level's depth is from the crystal's own cell, and the screening part from two runs of the supercell with the same settings, with the hole and without. There the hole's atom is a species of its own, and the others may have softer PAW files.", "The reference was calculated at its measured structure."], "caution": "The crystal's structure or ground state is in some doubt; see the notes after the results.", "structure": {"cell": {"a": 3.729, "c": 5.27}, "sites": [["Pt", "1a", 0, 0, 0], ["Se", "2d", "1/3", "2/3", 0.2465]], "relaxed_in": "r²SCAN+rVV10", "starting_structure": "a calculated one from the Open Quantum Materials Database"}, "values": {"binding_energy_from_the_fermi_level_eV": 72.94, "binding_energy_shift_eV": 1.87, "initial_state_part_eV": 1.27, "screening_part_eV": 0.6, "counted_from": "the Fermi level", "reference_counted_from": "the Fermi level"}, "ground_state": {"method": "r²SCAN+rVV10", "program": "our DFT code", "energy_above_hull_meV_per_atom": 0, "magnetic_order": "none"}, "notes_on_the_results": {"notes": ["The remaining notes are on the crystal's structure and ground state.", "The crystal's relaxation moved far from the starting structure.", "The crystal's relaxation began in space group C2/m with 3 atoms in the primitive cell, and ended within 0.03 Å of the higher symmetry of space group P-3m1."]}, "run_times": {"this_property": ["VASP, r²SCAN ground state with its core levels, 2 runs: 17 s (1 atom, 24×24×24 k-mesh) and 1.9 min (3 atoms, 3,456 k-points) on 16 vCPUs (AMD EPYC).", "VASP, r²SCAN ΔSCF core-level binding energy from a ground state and a core-hole run, 2 runs: 4.8 min (27 atoms, 4×4×4 k-mesh) and 17 min (48 atoms, 3×3×3 k-mesh) on 16 vCPUs.", "Together these used 6.4 vCPU-hours.", "Its runs, timed or not, include those on its reference."]}}